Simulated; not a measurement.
{"formula": "TbAuIn", "space_group": "P-62m", "property": "optical response and colour of a metal", "method": {"name": "r²SCAN", "program": "our DFT code", "known_error": "In our tests on 21 metals, its reflectance near 633 nm missed the measured one by 4 percentage points in the median, but by 19 to 28 in copper, TiN and AuAl₂, and in an earlier test by 38 in VN."}, "notes": ["The spectrum is that of independent particles, without local fields or spin–orbit coupling. The free electrons' damping isn't calculated, but taken as 0.1 eV. The transitions between bands are smeared by 0.1 eV, and their lifetimes, which would smooth peaks and dips, are left out.", "A reflectance is a flat surface's at normal incidence, and the colour is that of its mirror reflection in daylight. They and ε are means over polarisations. The film is free-standing and has that mean ε, and the sunlight is AM1.5G. The sphere is far smaller than the wavelength, and a value for a range is a mean over photon energy. The dip is the lowest clear local minimum from 390 to 750 nm, and its place is only rough.", "r²SCAN puts the filled d bands of Au too high, so any transitions from them begin too low, in a true metal by some tenths of an eV. The 4f electrons of Tb are held in the core, so every transition from or to them is missing.", "The lowest plasmon is taken as the first energy at which ε₁ rises through zero with an ε₂ under 2, or under 5 if that zero is sharp. The strongest peak of energy loss can lie far higher. Over 8 eV ε₁ often grazes zero, so the plasmon can be many eV wide, and another zero could have counted. Its energy hasn't been tested against measurement.", "The remaining notes are on the crystal's structure and ground state.", "Tb is calculated as trivalent, with its 4f electrons held in the core, so their moment and levels are left out. Its PAW file is pslibrary's, regenerated with an added f projector that was set by agreement with VASP.", "The ground state's values with spin–orbit coupling are our DFT code's without it, plus the changes that VASP finds in r²SCAN, since our DFT code can't add it with our PAW files that hold 4f electrons in the core."], "caution": "The crystal's structure or ground state is in some doubt; see the notes after the results.", "structure": {"cell": {"a": 7.758, "c": 3.938}, "sites": [["Tb", "3f", 0.4038, 0, 0], ["Au", "1a", 0, 0, 0], ["Au", "2d", "1/3", "2/3", 0.5], ["In", "3g", 0.7386, 0, 0.5]], "relaxed_in": "r²SCAN", "starting_structure": "a measured one from the Crystallography Open Database"}, "values": {"unscreened_plasma_energy_of_free_electrons_eV": 3.34, "least_unscreened_plasma_energy_over_polarisations_eV": 1.69, "polarisation_of_plasmon_and_onset": "along c", "lowest_plasmon_eV": 12.54, "interband_onset_eV": null, "reflectance_percent": {"450 nm": 49, "550 nm": 57, "633 nm": 55, "650 nm": 55}, "permittivity_at_633_nm": {"ε1": 2.3, "ε2": 22}, "dip_in_reflectance": {"wavelength_nm": 500, "reflectance_percent": 45}, "interband_ε2": {"0.5 eV": 11, "0.75 eV": 10, "1 eV": 34, "1.25 eV": 44, "1.5 eV": 36, "2 eV": 22, "3 eV": 18, "5 eV": 5.7}, "colour_CIELAB": {"L*": 79, "a*": 2, "b*": 7, "C*": 7}, "sunlight_absorbed_by_an_opaque_piece_percent": 42, "daylight_through_a_10_nm_film_percent": 23, "width_of_hyperbolic_range_eV": 0.32, "absorption_of_a_small_sphere_in_water_um2_per_um3": {"400 to 700 nm": 15, "700 to 1350 nm": 3.8}, "mean_interband_ε2_from_800_to_2500_nm": 28}, "ground_state": {"method": "r²SCAN", "program": "our DFT code", "energy_above_hull_meV_per_atom": 0, "magnetic_order_without_4f_moments": "none"}, "notes_on_the_results": {"notes": ["The free electrons' plasma energy is 3.34 eV (1.7 across c and 5.3 along c). The plasmon is given for light polarised along c, where the crystal conducts best. That polarisation's ε₁ first rises through zero at 0.85 eV, but with an ε₂ of 13 that is too damped to count as a plasmon. The lowest zero that is sharp, or has little loss, is the plasmon at 12.54 eV.", "Up to 8 eV, the mean ε₂ of the transitions between bands has local peaks of 44 at 1.3 eV and 19 at 3.1 eV. For light polarised along c, the ε₂ of the transitions between bands is already over 1 at 0.3 eV, the lowest energy that is looked at, so no onset is given. A clear window, in which it stays under 1 just above the plasmon, is looked for only where the plasmon lies under 5 eV.", "At 633 nm, by axis, ε is 6.6 + 24i across c and −6.2 + 16i along c. Depending on the polarisation, it reflects 53% across c and 59% along c, a contrast of 6 points.", "Between 0.5 and 5 eV, a small sphere of it in water absorbs with its most prominent peak at 2.36 eV, where its cross-section for each volume is 19 μm² per μm³ and ε is −0.53 + 8.3i for the polarisation that absorbs most. By 5 eV that cross-section has risen further, to 88. The sphere's plasmon needs ε₁ near −3.5 and a small ε₂.", "From 0.47 eV to 0.79 eV the crystal is hyperbolic: ε₁ is negative for one polarisation and positive for another, and in both larger in size than ε₂. The loss matters least at 0.65 eV, where ε is 33 + 12i across c and −39 + 14i along c. Its lower end is set by the positive ε₁, and just beyond it ε is 18 + 19i across c. Its upper end is set by the negative ε₁, and just beyond it ε is −8.7 + 10i along c.", "The remaining notes are on the crystal's structure and ground state.", "Learned potentials relaxed some other structures of this formula and put them higher, and DFT didn't calculate them, so one may still be lower."]}, "run_times": {"this_property": ["Our DFT code, r²SCAN single point with independent-particle optics (9 atoms, 396 k-points, 73 empty bands): 52 min on 4 vCPUs (AMD EPYC)."]}}